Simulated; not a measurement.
{"formula": "Mn(PO4)F", "space_group": "P-1", "property": "band gap", "method": {"name": "HSE06, without phonons or spin–orbit coupling", "program": "dft", "known_error": "In our tests on 44 magnetic insulators of 3d metals, HSE06 missed the measured gap, mostly an edge of absorption, by 0.7 eV on average, and was usually too wide."}, "notes": ["The least direct gap is taken within one spin.", "HSE06's band edges were sought on its k-mesh, at points where the ground state's bands lie at or near their edges, and where its own levels pointed to a narrower gap. So a place that symmetry doesn't fix is usually taken from those bands, and is only rough.", "Coordinates of k are in the reciprocal axes of the conventional cell.", "The remaining notes are on the crystal's structure and ground state.", "r²SCAN+U can choose the wrong magnetic order, or give one to a crystal that really has none."], "structure": {"cell": {"a": 5.014, "b": 5.062, "c": 7.04, "alpha": 109.58, "beta": 106.96, "gamma": 97.06}, "sites": [["Mn", "1a", 0, 0, 0], ["Mn", "1h", 0.5, 0.5, 0.5], ["P", "2i", 0.0599, 0.3805, 0.7364], ["O", "2i", 0.1458, 0.1658, 0.8395], ["O", "2i", 0.1617, 0.6906, 0.9088], ["O", "2i", 0.2051, 0.3467, 0.569], ["O", "2i", 0.2687, 0.7052, 0.3782], ["F", "2i", 0.3537, 0.183, 0.2323]], "relaxed_in": "r²SCAN+U (U = 1.7 eV on Mn)", "starting_structure": "a calculated one from the Materials Project"}, "values": {"band_gap_eV": 1.92, "gap_type": "between opposite spins", "valence_top_at": "zone-boundary point k = (0.5, 0, 0)", "conduction_bottom_at": "zone-boundary point k = (0.5, −0.5, 0)", "least_direct_gap_eV": 2.05, "least_direct_gap_at": "near k = (0.15, 0.03, −0.16)", "sizes_of_the_largest_moments_within_atomic_spheres_μB": {"Mn": 2.58}}, "ground_state": {"method": "r²SCAN+U", "program": "dft", "energy_above_hull_meV_per_atom": 31, "band_gap_eV": 0.76, "magnetic_order": "ferromagnetic"}, "notes_on_the_results": {"notes": ["The valence top is in the minority spin, and the conduction bottom in the other."]}, "run_times": {"this_property": ["HSE06 single point with band energies (14 atoms, 48 k-points, bands at 8 k-points, spin-polarised): 40 s on 16 vCPUs (AMD EPYC)."]}}